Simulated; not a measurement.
{"formula": "Sc5MgZn4", "space_group": "P4/mmm", "property": "relaxed structure and formation energy", "method": {"name": "r²SCAN", "program": "dft", "known_error": "On alloys and other crystals with few anions or none in our tests, it missed measured formation enthalpies by 0.05 eV per atom and volumes by 1.5% on average. Its competing phases and elements may have used any of our builds. Put on one zero, their energies agreed within 0.13 meV per atom in nine of ten, but about one magnetic run in fifty ended in another state."}, "notes": ["A learned potential took the relaxation's first steps, and DFT finished it. No distortion of lower symmetry was looked for, except any that an order of spins or orbitals brings, so the crystal may be unstable against one.", "The hull is built from a list of measured and predicted phases of these elements, in the same method. Most of those were relaxed by a learned potential and then loosely by DFT, which in a few left the potential's cell as it was.", "In our tests the cohesive energies of 22 transition metals missed by 0.4 eV per atom on average, and a compound carries its elements' errors in proportion.", "The states at the Fermi level are averaged over about 0.1 eV.", "A label such as Sc1 counts that element's sites, in the structure's order.", "The formation energy is relative to hcp Sc (ferromagnetic in r²SCAN, unlike the real metal; the moments lower that metal by about 40 meV per Sc atom), hcp Mg and hcp Zn.", "Our list of phases has no other structure of this formula, so none was compared."], "structure": {"cell": {"a": 3.339, "c": 17.448}, "sites": [["Sc", "1a", 0, 0, 0], ["Sc", "2g", 0, 0, 0.1904], ["Sc", "2g", 0, 0, 0.3789], ["Mg", "1d", 0.5, 0.5, 0.5], ["Zn", "2h", 0.5, 0.5, 0.0956], ["Zn", "2h", 0.5, 0.5, 0.2862]], "relaxed_in": "r²SCAN", "before_relaxation": {"source": "a calculated one from the Alexandria database", "space_group": "P4/mmm", "cell": {"a": 3.357, "c": 17.501}, "sites": [["Sc", "1a", 0, 0, 0], ["Sc", "2g", 0, 0, 0.1911], ["Sc", "2g", 0, 0, 0.3797], ["Mg", "1d", 0.5, 0.5, 0.5], ["Zn", "2h", 0.5, 0.5, 0.0957], ["Zn", "2h", 0.5, 0.5, 0.2872]]}}, "values": {"formation_energy_eV_per_atom": -0.331, "energy_above_hull_meV_per_atom": 4, "cohesive_energy_eV_per_atom": 3.1, "band_gap_eV": 0.0, "states_at_fermi_level_per_eV_per_atom": 0.85, "unenhanced_sommerfeld_coefficient_mJ_per_K2_per_mol_of_atoms": 2.01, "density_g_per_cm3": 4.36, "volume_Å3_per_atom": 19.46, "magnetic_order": "none", "dimensions_of_bonding": 3, "is_polar": false, "nearest_neighbours_Å": {"Sc–Zn": 2.86, "Sc–Mg": 3.17}, "neighbours": {"Sc1": "8 Zn at 2.89 Å and 6 Sc (2 at 3.32 and 4 at 3.34 Å)", "Sc2": "8 Zn (4 at 2.88 and 4 at 2.89 Å) and 6 Sc (1 at 3.29, 1 at 3.32 and 4 at 3.34 Å)", "Sc3": "4 Zn at 2.86 Å, 4 Mg at 3.17 Å and 5 Sc (1 at 3.29 and 4 at 3.34 Å)", "Mg": "8 Sc at 3.17 Å and 4 Mg at 3.34 Å", "Zn1": "8 Sc (4 at 2.88 and 4 at 2.89 Å) and 6 Zn (1 at 3.32 and 5 at 3.34 Å)", "Zn2": "8 Sc (4 at 2.86 and 4 at 2.89 Å) and 5 Zn (1 at 3.32 and 4 at 3.34 Å)"}, "shortest_distances_of_other_pairs_Å": {"Mg–Zn": 3.73}, "lowest_mixture_of_other_formulas": [{"formula": "ScZn", "space_group": "Pm-3m", "share_of_atoms": 0.667, "formation_energy_eV_per_atom": -0.407, "structure_is_from": "the Materials Project"}, {"formula": "Sc2Zn", "space_group": "Pnma", "share_of_atoms": 0.2, "formation_energy_eV_per_atom": -0.295, "structure_is_from": "OQMD"}, {"formula": "ScMg3", "space_group": "P6_3/mmc", "share_of_atoms": 0.133, "formation_energy_eV_per_atom": -0.033, "structure_is_from": "the Materials Project"}], "energy_above_that_mixture_meV_per_atom": 4}, "notes_on_the_results": {"notes": ["The relaxed crystal is itself among the listed phases, one from Alexandria.", "No lower state came from starting with parallel or opposed spins. The first, coarse run had moments, which died in the relaxation."]}, "run_times": {"relaxation_and_ground_state": ["The learned potential PET-MAD, first guess at the structure, which DFT may not use (10 atoms): 13 s on 4 vCPUs (AMD EPYC).", "r²SCAN single point, 16 runs: from 9 s (10 atoms, 162 k-points, light settings) to 27 s (20 atoms, 81 k-points, spin-polarised, light settings) on 4 vCPUs (AMD EPYC), summing to 5.3 min.", "r²SCAN single point, 3 runs (20 atoms, spin-polarised, light settings): from 7 s to 21 s (both of those: 98 k-points) on 16 vCPUs (AMD EPYC), summing to 43 s.", "r²SCAN relaxation, 2 runs (10 atoms, 256 k-points, spin-polarised, 7 steps): 32 to 39 s each on 16 vCPUs (AMD EPYC).", "r²SCAN single point with band energies (10 atoms, 288 k-points, bands at 141 k-points): 10 s on 16 vCPUs (AMD EPYC).", "Together these used 55 vCPU-minutes."]}}